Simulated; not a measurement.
{"formula": "MgPd5Pt2", "space_group": "Pbam", "property": "relaxed structure and formation energy", "method": {"name": "r²SCAN", "program": "dft", "known_error": "On alloys and other crystals with few anions or none in our tests, it missed measured formation enthalpies by 0.05 eV per atom and volumes by 1.5% on average. Its competing phases and elements may have used any of our builds. Put on one zero, their energies agreed within 0.13 meV per atom in nine of ten, but about one magnetic run in fifty ended in another state."}, "notes": ["A learned potential took the relaxation's first steps, and DFT finished it. No distortion of lower symmetry was looked for, except any that an order of spins or orbitals brings, so the crystal may be unstable against one.", "The values with spin–orbit coupling rest on a further run, with no atom moved. All the others leave it out.", "The hull is built from a list of measured and predicted phases of these elements, in the same method. Most of those were relaxed by a learned potential and then loosely by DFT, which in a few left the potential's cell as it was.", "In our tests the cohesive energies of 22 transition metals missed by 0.4 eV per atom on average, and a compound carries its elements' errors in proportion.", "The states at the Fermi level are averaged over about 0.1 eV.", "A label such as Pd1 counts that element's sites, in the structure's order.", "The formation energy is relative to hcp Mg, fcc Pd (ferromagnetic in r²SCAN, unlike the real metal; the moments lower that metal by about 10 meV per Pd atom) and fcc Pt.", "Our list of phases has no other structure of this formula, so none was compared."], "structure": {"cell": {"a": 5.499, "b": 11.042, "c": 3.969}, "sites": [["Mg", "2a", 0, 0, 0], ["Pd", "2c", 0, 0.5, 0], ["Pd", "4g", 0.0165, 0.2472, 0], ["Pd", "4h", 0.2387, 0.8766, 0.5], ["Pt", "4h", 0.2381, 0.6261, 0.5]], "relaxed_in": "r²SCAN", "before_relaxation": {"source": "a calculated one from the Alexandria database", "space_group": "Pbam", "cell": {"a": 5.575, "b": 11.182, "c": 3.976}, "sites": [["Mg", "2a", 0, 0, 0], ["Pd", "2c", 0, 0.5, 0], ["Pd", "4g", 0.0157, 0.2468, 0], ["Pd", "4h", 0.2388, 0.877, 0.5], ["Pt", "4h", 0.2377, 0.6268, 0.5]]}}, "values": {"formation_energy_eV_per_atom": -0.286, "energy_above_hull_meV_per_atom": 20, "cohesive_energy_eV_per_atom": 4.48, "band_gap_eV": 0.0, "states_at_fermi_level_per_eV_per_atom": 1.21, "unenhanced_sommerfeld_coefficient_mJ_per_K2_per_mol_of_atoms": 2.84, "density_g_per_cm3": 13.04, "volume_Å3_per_atom": 15.06, "magnetic_order": "none", "formation_energy_with_spin_orbit_eV_per_atom": -0.283, "band_gap_with_spin_orbit_eV": 0.0, "states_at_fermi_level_with_spin_orbit_per_eV_per_atom": 1.13, "dimensions_of_bonding": 3, "is_polar": false, "nearest_neighbours_Å": {"Mg–Pd": 2.73, "Pd–Pt": 2.75}, "neighbours": {"Mg": "8 Pd (2 at 2.73, 4 at 2.74 and 2 at 2.75 Å) and 4 Pt at 2.82 Å [cuboctahedron]", "Pd1": "2 Mg at 2.75 Å, 4 Pt at 2.75 Å and 6 Pd (2 at 2.79 and 4 at 2.80 Å) [cuboctahedron]", "Pd2": "1 Mg at 2.73 Å, 4 Pt (2 at 2.75 and 2 at 2.80 Å) and 7 Pd (2 at 2.75 and 5 at 2.79 Å) [cuboctahedron]", "Pd3": "2 Mg at 2.74 Å, 4 Pt (2 at 2.75, 1 at 2.76 and 1 at 2.77 Å) and 6 Pd (4 at 2.79 and 2 at 2.80 Å) [cuboctahedron]", "Pt": "10 Pd at 2.75 to 2.80 Å and 2 Mg at 2.82 Å [cuboctahedron]"}, "shortest_distances_of_other_pairs_Å": {"Pt–Pt": 3.82, "Mg–Mg": 3.97}, "lowest_mixture_of_other_formulas": [{"formula": "MgPd6Pt", "space_group": "Fm-3m", "share_of_atoms": 0.75, "formation_energy_eV_per_atom": -0.291, "structure_is_by_analogy": true}, {"formula": "MgPd2Pt5", "space_group": "I4/mmm", "share_of_atoms": 0.25, "formation_energy_eV_per_atom": -0.351, "structure_is_from": "Alexandria"}], "energy_above_that_mixture_meV_per_atom": 20}, "notes_on_the_results": {"notes": ["The relaxed crystal is itself among the listed phases, one from Alexandria.", "No lower state came from starting with parallel or opposed spins. The first, coarse run had moments, which died in the relaxation."]}, "run_times": {"relaxation_and_ground_state": ["The learned potential PET-MAD, first guess at the structure, which DFT may not use (16 atoms): 13 s on 4 vCPUs (AMD EPYC).", "r²SCAN single point, 3 runs (16 atoms): from 13 s (140 k-points, light settings) to 18 s (160 k-points, light settings) on 4 vCPUs (AMD EPYC), summing to 47 s.", "r²SCAN single point, 18 runs: from 8 s (16 atoms, 140 k-points, spin-polarised, light settings) to 36 s (32 atoms, 80 k-points, spin-polarised, light settings) on 16 vCPUs, summing to 5.6 min.", "r²SCAN relaxation, 2 runs (16 atoms, 180 k-points, spin-polarised, 5 steps): 25 to 45 s each on 16 vCPUs.", "r²SCAN single point with band energies (16 atoms, 180 k-points, bands at 179 k-points): 28 s on 16 vCPUs (AMD EPYC).", "r²SCAN single point with density of states (16 atoms, 108 k-points, 864-point k-mesh for the density of states): 23 s on 16 vCPUs (Intel Xeon).", "r²SCAN+SOC single point with density of states (16 atoms, 108 k-points, 864-point k-mesh for the density of states): 73 s on 16 vCPUs (Intel Xeon).", "Together these used 2.4 vCPU-hours."]}}